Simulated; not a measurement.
{"material": "amorphous SiO₂/largely crystalline HfO₂ with an oxide layer of Pr, at 3.6×10¹⁴ cations/cm²", "family": "thinner and thicker dipole layers between amorphous silica and largely crystalline hafnia", "design": {"dopant": "Pr", "codopant": null, "share": 50, "cations": 4}, "added_cations_1e14_per_cm2": {"Pr": 3.63}, "method": "Learned potentials made this structure. NEP89 quenched the two films, and PET-MAD relaxed them, and then, with every mass set to 25 u, melted the middle of the stack at 5000 K, held it at 3200 K for 4.5 ps, cooled it to 1400 K in 9 ps and then to 100 K, and relaxed it. r²SCAN in our DFT code at 500 eV (PAW, Γ point, dipole correction) then relaxed it for up to 12 steps, towards 0.12 eV/Å. Atoms tagged 0 stayed where the potentials put them, and those tagged 2 moved as one body. The undoped stacks' and crystalline oxides' values were calculated beforehand in our DFT code, with the same PAW files. A threshold shift is the vacuum step of a blank, which is the same stack with a layer of HfO₂, less this stack's. The learned potential is poor for open 4f shells, so it melted La in place of Pr, and only the DFT relaxation tells the two apart. There Pr is trivalent, with its 4f electrons held in the core, so their levels are left out of the gap. The blank's layer has as many cations as this one. What HSE06 adds to the blank is taken from a blank with eight. No cell was tested for whether bonds still join the silica to the hafnia.", "check_against_measurements": "At this dose the method failed its check. With La, Al and Y, mean shifts from the blank were 0.165 V off, where predicting no shift gives 0.166, though the three came out in the measured order. From the stack with no layer, which wasn't the check's zero, they were 0.05 V off. The measured values were interpolated or scaled from other doses, and the other elements and quantities are unchecked at this one. No measured shift was compared for Pr.", "limits": "There is no silicon channel, gate metal or fixed charge, and the layer was put at the interface by hand. The potentials have no explicit long-range electrostatics. PET-MAD's energies favour large dipoles more than r²SCAN's do, so it probably exaggerates differences between layers. The slab's free faces can set its gap. The melt's height is fixed by an assumed volume for each oxide, which the added thickness mostly repeats.", "note": "This is one small glass. Its step scatters from glass to glass by 0.6 to 1.2 V, depending on the layer, so only the mean of many is a prediction. A state's shares are as our DFT code divides it among the atoms, and another division would give other shares.", "caution": "Some of these results are doubtful; see the notes after them.", "zero_of_the_shifts": "The blank only adds HfO₂ to HfO₂, which should shift nothing, yet its vacuum step lies 0.21 ± 0.05 V from that of the stack with no layer, for an unknown cause. So the zero of these shifts is unsure by about that much, and those from the blank were mostly more negative than the measured ones.", "threshold_shift_of_all_cells_V": {"mean": -0.309, "standard_error": 0.072, "cells": 127, "mean_from_the_stack_with_no_layer": -0.095}, "r2SCAN": {"vacuum_step_hafnia_less_silica_eV": -1.917, "slab_gap_eV": 4.233, "highest_filled_state_shares": {"O": 0.95, "Si": 0.01, "Hf": 0.03, "Pr": 0.01}, "lowest_empty_state_shares": {"O": 0.4, "Si": 0.0, "Hf": 0.59, "Pr": 0.01}, "threshold_shift_V": -0.038, "largest_force_left_eV_per_angstrom": 0.104, "dopants": {"Pr": {"effective_coordination_number": 4.94, "oxygen_bond_angstrom": 2.372, "share_of_its_oxygens_on_Si": 0.42, "share_of_its_oxygens_on_Hf": 0.79}}, "Si_O_Si_bridges": 42, "oxygens_on_one_Si": 12, "O_O_bonds": 0}, "structure_from_the_learned_potentials": {"cell_angstrom": [10.5, 10.5, 28.0], "elements": "O O O O O Si O Si O O O O Si O Si O Si O Si O O O O Si O Si Si Si O Si O O O Si O Si Si O Si Si O O Si O O Si O Si O O O O O O O Si Si O O O O Si O O O O O O Si O O Si O O O O Hf O Hf Hf Hf Hf O O O O O O O Hf O O O O O O Hf O Hf Hf O O O O O O Hf O O O O Hf O Hf O O O Hf O Hf O O O O Hf O O O O O Hf Hf Hf O O Hf Hf O O Hf O Hf Hf Hf O O Pr O Pr Pr O O Pr O", "tags": "1110100010101001100111111110100100011111110100100011001110100000010000101121112222212122212111212212111121221121212122222211221222121111121121121111111111", "positions_angstrom": [[3.616, 2.12, 9.754], [2.459, 7.577, 9.756], [6.049, 7.846, 11.585], [7.817, 4.798, 8.005], [10.212, 3.776, 12.194], [1.522, 1.25, 6.254], [5.402, 3.393, 7.748], [4.64, 0.647, 6.386], [6.82, 1.051, 12.763], [2.52, 8.545, 5.434], [4.131, 4.568, 9.83], [1.077, 5.396, 6.735], [4.251, 0.682, 9.41], [9.558, 6.74, 7.966], [8.636, 4.002, 6.849], [9.55, 0.787, 9.047], [2.238, 6.755, 11.14], [3.071, 0.876, 6.14], [10.462, 2.067, 8.608], [3.709, 6.498, 11.82], [9.465, 0.571, 11.671], [7.727, 6.824, 9.858], [3.662, 1.282, 13.777], [0.231, 4.28, 10.735], [7.486, 1.534, 10.275], [8.753, 8.333, 13.839], [2.877, 2.66, 13.544], [1.106, 8.886, 6.152], [5.525, 2.928, 11.426], [4.436, 5.568, 5.753], [0.708, 10.421, 5.692], [0.537, 2.924, 9.866], [4.964, 9.688, 5.752], [10.241, 6.297, 6.547], [1.336, 2.779, 5.649], [6.257, 1.486, 11.31], [4.914, 7.256, 12.636], [7.967, 9.384, 10.351], [4.053, 3.272, 10.808], [8.63, 0.374, 10.291], [1.381, 7.658, 12.155], [9.504, 5.003, 9.997], [2.011, 4.146, 6.281], [9.007, 7.256, 15.0], [1.316, 8.785, 7.778], [4.153, 4.334, 8.233], [1.3, 2.258, 13.699], [5.995, 3.208, 6.224], [0.04, 7.7, 5.769], [4.352, 5.691, 7.374], [8.546, 7.704, 12.345], [7.553, 9.435, 14.098], [7.597, 3.036, 6.118], [9.241, 5.176, 5.88], [3.032, 10.136, 9.438], [0.013, 3.265, 13.701], [7.569, 7.931, 11.034], [9.753, 3.099, 7.59], [4.274, 8.572, 13.389], [5.626, 4.54, 5.359], [3.855, 8.33, 7.673], [4.02, 8.399, 6.043], [4.667, 7.1, 5.307], [5.421, 1.825, 5.62], [1.115, 1.322, 7.799], [5.23, 0.382, 10.679], [2.792, 3.655, 7.634], [5.012, 0.698, 7.97], [2.661, 8.774, 8.696], [3.067, 4.83, 5.239], [1.471, 5.328, 10.831], [8.626, 5.834, 8.935], [7.04, 7.688, 17.166], [6.027, 2.121, 15.426], [2.245, 2.072, 22.76], [4.95, 9.34, 16.684], [4.13, 9.976, 18.579], [9.966, 9.473, 13.876], [7.495, 8.47, 22.332], [2.243, 5.883, 21.237], [0.494, 8.471, 22.335], [0.495, 3.219, 22.335], [7.495, 6.996, 20.944], [9.177, 0.243, 19.115], [0.494, 9.721, 20.75], [2.254, 3.948, 17.094], [0.495, 1.748, 20.945], [5.745, 7.325, 22.759], [0.495, 4.471, 20.752], [1.888, 5.328, 15.594], [9.242, 9.764, 22.706], [3.156, 8.262, 18.174], [2.219, 5.777, 19.138], [0.046, 2.787, 17.882], [9.243, 2.072, 22.758], [5.624, 5.732, 19.05], [3.995, 8.469, 22.336], [7.493, 1.747, 20.944], [6.053, 1.656, 17.318], [5.744, 5.883, 21.237], [7.823, 2.594, 17.982], [4.175, 5.689, 16.776], [5.43, 3.433, 18.018], [7.5, 5.125, 16.73], [2.244, 7.323, 22.761], [0.627, 0.388, 16.982], [5.743, 0.634, 21.234], [9.244, 7.323, 22.76], [5.906, 0.498, 19.065], [9.22, 8.188, 18.193], [3.992, 4.469, 20.754], [9.325, 1.227, 17.482], [7.494, 9.72, 20.749], [5.039, 7.428, 17.514], [3.992, 9.719, 20.751], [2.095, 7.206, 15.198], [2.242, 9.764, 22.709], [2.243, 0.634, 21.235], [0.494, 6.998, 20.946], [9.244, 0.635, 21.234], [5.744, 2.074, 22.759], [5.743, 4.515, 22.711], [5.651, 8.501, 19.11], [9.14, 5.374, 18.956], [7.494, 3.219, 22.335], [3.994, 1.747, 20.946], [7.618, 0.159, 16.966], [3.994, 6.996, 20.948], [7.492, 4.47, 20.752], [2.241, 4.514, 22.712], [7.253, 4.431, 18.589], [9.244, 5.884, 21.236], [7.46, 9.283, 18.554], [0.342, 5.888, 17.032], [0.363, 4.53, 14.622], [2.012, 1.841, 17.726], [3.757, 4.507, 18.585], [9.244, 4.513, 22.708], [2.268, 0.302, 19.099], [8.713, 0.596, 13.435], [5.745, 9.765, 22.708], [0.622, 4.568, 18.604], [8.839, 6.646, 16.872], [3.994, 3.219, 22.336], [9.316, 2.293, 14.291], [5.559, 6.2, 13.687], [5.34, 10.359, 14.504], [3.226, 3.941, 14.539], [0.905, 8.833, 18.53], [1.885, 8.896, 13.849], [2.358, 3.064, 19.262], [3.919, 1.224, 17.311], [5.562, 4.476, 15.098], [3.045, 3.31, 12.045]]}, "structure_after_r2SCAN": {"cell_angstrom": [10.5, 10.5, 28.0], "elements": "O O O O O Si O Si O O O O Si O Si O Si O Si O O O O Si O Si Si Si O Si O O O Si O Si Si O Si Si O O Si O O Si O Si O O O O O O O Si Si O O O O Si O O O O O O Si O O Si O O O O Hf O Hf Hf Hf Hf O O O O O O O Hf O O O O O O Hf O Hf Hf O O O O O O Hf O O O O Hf O Hf O O O Hf O Hf O O O O Hf O O O O O Hf Hf Hf O O Hf Hf O O Hf O Hf Hf Hf O O Pr O Pr Pr O O Pr O", "tags": "1110100010101001100111111110100100011111110100100011001110100000010000101121112222212122212111212212111121221121212122222211221222121111121121121111111111", "positions_angstrom": [[3.585, 2.116, 9.725], [2.457, 7.534, 9.698], [5.982, 7.905, 11.452], [7.817, 4.798, 8.005], [10.158, 3.736, 12.182], [1.522, 1.25, 6.254], [5.402, 3.393, 7.748], [4.64, 0.647, 6.386], [6.844, 1.15, 12.695], [2.52, 8.545, 5.434], [4.093, 4.579, 9.823], [1.077, 5.396, 6.735], [4.242, 0.684, 9.402], [9.558, 6.74, 7.966], [8.636, 4.002, 6.849], [9.528, 0.795, 9.002], [2.178, 6.782, 11.103], [3.071, 0.876, 6.14], [10.462, 2.067, 8.608], [3.641, 6.548, 11.809], [9.419, 0.65, 11.611], [7.704, 6.855, 9.794], [3.546, 1.264, 13.702], [0.2, 4.276, 10.741], [7.458, 1.61, 10.195], [8.735, 8.409, 13.705], [2.828, 2.689, 13.517], [1.106, 8.886, 6.152], [5.471, 2.974, 11.397], [4.436, 5.568, 5.753], [0.708, 10.421, 5.692], [0.528, 2.932, 9.864], [4.964, 9.688, 5.752], [10.241, 6.297, 6.547], [1.336, 2.779, 5.649], [6.247, 1.561, 11.25], [4.856, 7.373, 12.539], [7.9, 9.449, 10.274], [3.987, 3.274, 10.78], [8.582, 0.425, 10.233], [1.295, 7.752, 12.018], [9.471, 5.01, 10.021], [2.011, 4.146, 6.281], [8.947, 7.34, 14.869], [1.316, 8.785, 7.778], [4.153, 4.334, 8.233], [1.252, 2.315, 13.772], [5.995, 3.208, 6.224], [0.04, 7.7, 5.769], [4.352, 5.691, 7.374], [8.503, 7.766, 12.23], [7.543, 9.518, 13.959], [7.597, 3.036, 6.118], [9.241, 5.176, 5.88], [3.038, 10.118, 9.469], [-0.026, 3.329, 13.716], [7.514, 7.986, 10.935], [9.753, 3.099, 7.59], [4.214, 8.733, 13.208], [5.626, 4.54, 5.359], [3.855, 8.33, 7.673], [4.02, 8.399, 6.043], [4.667, 7.1, 5.307], [5.421, 1.825, 5.62], [1.115, 1.322, 7.799], [5.229, 0.424, 10.674], [2.792, 3.655, 7.634], [5.012, 0.698, 7.97], [2.661, 8.774, 8.696], [3.067, 4.83, 5.239], [1.428, 5.333, 10.859], [8.626, 5.834, 8.935], [6.91, 7.877, 16.94], [5.912, 2.251, 15.213], [2.101, 2.258, 22.526], [4.847, 9.555, 16.48], [3.977, 10.156, 18.357], [9.954, 9.544, 13.766], [7.351, 8.656, 22.099], [2.099, 6.069, 21.004], [0.35, 8.657, 22.102], [0.351, 3.405, 22.101], [7.351, 7.182, 20.711], [9.036, 0.444, 18.859], [0.35, 9.907, 20.517], [2.118, 4.12, 16.909], [0.351, 1.934, 20.712], [5.602, 7.51, 22.525], [0.351, 4.657, 20.519], [1.84, 5.559, 15.438], [9.098, 9.95, 22.472], [3.014, 8.463, 17.93], [2.096, 5.946, 18.922], [-0.096, 2.961, 17.645], [9.1, 2.258, 22.525], [5.475, 5.905, 18.823], [3.851, 8.655, 22.102], [7.35, 1.933, 20.711], [5.898, 1.825, 17.102], [5.6, 6.069, 21.003], [7.665, 2.759, 17.784], [3.992, 5.875, 16.56], [5.289, 3.645, 17.704], [7.356, 5.301, 16.54], [2.1, 7.509, 22.528], [0.486, 0.535, 16.783], [5.6, 0.82, 21.001], [9.1, 7.508, 22.527], [5.769, 0.666, 18.839], [9.071, 8.342, 18.054], [3.848, 4.655, 20.52], [9.176, 1.429, 17.208], [7.35, 9.906, 20.515], [4.913, 7.615, 17.295], [3.848, 9.905, 20.518], [2.005, 7.432, 15.015], [2.098, 9.95, 22.476], [2.1, 0.82, 21.002], [0.351, 7.183, 20.712], [9.1, 0.821, 21.0], [5.6, 2.26, 22.526], [5.6, 4.701, 22.478], [5.505, 8.678, 18.888], [8.994, 5.536, 18.715], [7.35, 3.405, 22.102], [3.851, 1.933, 20.712], [7.477, 0.329, 16.716], [3.85, 7.182, 20.715], [7.348, 4.656, 20.518], [2.097, 4.7, 22.478], [7.101, 4.582, 18.374], [9.101, 6.07, 21.002], [7.326, 9.468, 18.322], [0.262, 6.103, 16.85], [0.326, 4.658, 14.527], [1.867, 2.024, 17.499], [3.612, 4.674, 18.372], [9.1, 4.699, 22.475], [2.122, 0.497, 18.882], [8.71, 0.679, 13.383], [5.601, 9.951, 22.475], [0.495, 4.736, 18.382], [8.726, 6.801, 16.744], [3.85, 3.405, 22.103], [9.293, 2.351, 14.358], [5.522, 6.403, 13.642], [5.354, 10.449, 14.342], [3.205, 4.003, 14.447], [0.746, 9.096, 18.285], [1.87, 9.126, 13.602], [2.206, 3.231, 19.058], [3.775, 1.418, 17.118], [5.463, 4.628, 15.018], [2.95, 3.282, 11.993]]}, "notes_on_the_results": {"known_limit": "Where our DFT code holds a lanthanide's 4f shell in the core, it uses pslibrary's PAW files with an added f projector. That projector was set by agreement with VASP, so a repeat in VASP isn't wholly independent. "}, "run_times": ["melt and quench of 2 cells with the learned potential PET-MAD, 64 runs (154 atoms): 2,975 to 7,373 s each on 4 vCPUs (AMD EPYC, Intel Xeon).", "r²SCAN relaxation in our DFT code, 128 runs (154 atoms): 126 to 710 s each on 16 vCPUs (AMD EPYC, Intel Xeon).", "HSE06 single point in our DFT code, 4 runs (154 atoms): 412 to 942 s each on 16 vCPUs (AMD EPYC, Intel Xeon)."]}